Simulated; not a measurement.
{"formula": "MnGa2Se4", "space_group": "I-42m", "property": "band gap and magnetic moments under pressure", "method": {"name": "r²SCAN, from cells of slightly less and more volume with the shape and atoms relaxed, at 0 K", "program": "dft", "known_error": "In our tests of r²SCAN on nine mostly stiff crystals without moments, the gap's dE/d ln V was on average 1.0 eV from the measured one and its dE/dP 7 meV per GPa, though a soft crystal's error per GPa can be many times that, and those tests say nothing of a magnet's slopes."}, "notes": ["The remaining notes are on the crystal's structure and ground state.", "A real form can lie above another if it is made at high pressure or temperature. DFT can also misrank two forms, as r²SCAN puts rutile above anatase, and hcp Co above bcc.", "r²SCAN can choose the wrong magnetic order, or give one to a crystal that really has none."], "caution": "The crystal's structure or ground state is in some doubt; see the notes after the results.", "structure": {"cell": {"a": 5.469, "c": 11.677}, "sites": [["Mn", "2a", 0, 0, 0], ["Ga", "4d", 0, 0.5, 0.25], ["Se", "8i", 0.232, 0.232, 0.3755]], "relaxed_in": "r²SCAN", "starting_structure": "a calculated one from the Materials Project"}, "values": {"gap_slope_with_pressure_meV_per_GPa": 44.4, "gap_slope_with_log_volume_eV": -1.8, "least_direct_gap_slope_with_log_volume_eV": -1.6, "log_moment_slope_with_log_volume": 0.06, "hydrostatic_bulk_modulus_GPa": 40.7}, "measured": ["Measured on MnGa2Se4 (low-pressure tetragonal phase, I-4): bulk modulus 44 GPa (high-pressure X-ray diffraction)."], "ground_state": {"method": "r²SCAN", "program": "dft", "energy_above_hull_meV_per_atom": 12, "band_gap_eV": 1.25, "magnetic_order": "antiferromagnetic"}, "notes_on_the_results": {"notes": ["With 2% less and more volume (steps of 0.02 in ln V), and the shape and atoms relaxed, in the same magnetic order, the pressure changes by +0.85 and −0.78 GPa, which is a bulk modulus of 40.7 GPa. Each 1% of volume changes a by 0.25% and c by 0.49%.", "The r²SCAN gap changes by +35 meV when squeezed and by −37 meV when stretched, so dE/d ln V is −1.80 eV and dE/dP is 44.4 meV per GPa.", "The least direct gap changes by +31 meV when squeezed and by −33 meV when stretched, so its dE/d ln V is −1.60 eV and its dE/dP is 39.4 meV per GPa.", "The integral of the spin density's size, which is 0.70 μB per atom, changes by −0.11% when squeezed and by +0.11% when stretched, so d ln m/d ln V is 0.06.", "The remaining notes are on the crystal's structure and ground state.", "The crystal lies 12 meV per atom above another structure of this formula, a measured one (COD 7222755) in space group I-4.", "Without a U, the gap in r²SCAN of a compound with moments on an open d shell can be several times too narrow."]}, "run_times": {"this_property": ["r²SCAN relaxation in a fixed cell, 5 runs (14 atoms, 128 k-points, spin-polarised): from 19 s (1 step) to 32 s (3 steps) on 16 vCPUs (AMD EPYC), summing to 2.0 min.", "r²SCAN single point with band energies, 3 runs (14 atoms, 128 k-points, bands at 15 k-points, spin-polarised): 15 to 17 s each on 16 vCPUs (AMD EPYC), summing to 49 s.", "Together these used 45 vCPU-minutes."]}}